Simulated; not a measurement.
{"formula": "CsSmSiS4", "space_group": "P2_12_12_1", "property": "point defect", "of": {"defect": "interstitial H"}, "method": {"name": "r²SCAN+rVV10 supercell at one k-point, searched from several starting structures in PBEsol, corrected for its size, and set against HSE06's band edges", "program": "VASP 6.6.1, with our DFT code for the band edges and the permittivity, and pydefect 0.10.1 for the correction", "known_error": "Hydrogen's levels were 0.07 eV from measured ones on average in eight semiconductors, though in wide gaps it came out deep where a shallow state is also seen; formation energies were 0.5 eV off for Schottky and Frenkel pairs, nearly all in halides, and a like calculation of neutral oxygen vacancies was 0.8 eV off."}, "notes": ["Charges from +1 to −1 were calculated, in a supercell of 112 atoms whose images lie 13.4 Å apart. There, at one mean-value k-point, away from Γ, VASP relaxed eleven defect structures with PBEsol, and then, with r²SCAN+rVV10, the best at each charge that the defect held. A relaxation stops, often at its first step in the second functional, once it is predicted to gain under 4 meV more in the first or 8 meV in the second, and that gain is counted. One that runs out of steps may have up to 50 meV left. The size correction (after Kumagai and Oba) uses a static permittivity of 6.3 to 11.0 by axis.", "The competing phases have Sm only as trivalent, so a real phase with another valence could raise the defect's least cost.", "Only its likeliest places were calculated, so a lower one may have been missed. Only the nearest neighbours are listed, so longer bonds may be left out. HSE06 often makes so wide a gap too narrow, by a few tenths of an eV or, in the widest, by over 2 eV, so levels may lie further from one edge or both than is given, and one just inside the true gap may be missed. The edges' error also passes into the formation energies of charged states, and of those with a shallow or localised carrier.", "The remaining notes are on the crystal's structure and ground state.", "Sm is calculated as trivalent, with its 4f electrons held in the core, so their moment and levels are left out. Its PAW file is pslibrary's, regenerated with an added f projector that was set by agreement with VASP.", "Sm's empty 4f level may really lie below the conduction band, and narrow the gap.", "The gap in r²SCAN+rVV10 is usually too narrow, unless a real 4f level lies inside it."], "structure": {"cell": {"a": 6.378, "b": 6.708, "c": 17.629}, "sites": [["Cs", "4a", -0.0032, 0.0098, 0.0325], ["Sm", "4a", 0.2069, 0.5164, 0.728], ["Si", "4a", 0.2109, 0.0182, 0.3353], ["S", "4a", 0.0517, 0.5147, 0.0933], ["S", "4a", 0.0698, 0.7489, 0.8564], ["S", "4a", 0.1061, 0.246, 0.8482], ["S", "4a", 0.1181, 0.0651, 0.221]], "relaxed_in": "r²SCAN+rVV10", "starting_structure": "a measured one from the Crystallography Open Database"}, "values": {"host_band_gap_eV": 3.82, "stable_charges": [1, -1], "transition_levels": [{"charges": "+1/-1", "above_valence_band_eV": 2.44, "below_conduction_band_eV": 1.38}], "formation_energy_with_fermi_level_at_valence_band_top_eV": {"+1": -0.29, "0": 2.67, "-1": 4.58}, "formation_energy_with_fermi_level_in_mid_gap_eV": 1.61, "growth_for_these_energies": {"favours_the_defect": "most", "chemical_potentials_from_elements_at_0_K_eV": {"H": -0.71}, "in_equilibrium_with": ["H₂ gas at 1000 K and 1 bar"]}}, "ground_state": {"method": "r²SCAN+rVV10", "program": "our DFT code", "energy_above_hull_meV_per_atom": 0, "magnetic_order_without_4f_moments": "none"}, "notes_on_the_results": {"notes": ["Aligned by the mean electrostatic potential, HSE06's valence-band top lies 0.41 eV below r²SCAN+rVV10's, and its conduction-band bottom 0.23 eV above r²SCAN+rVV10's, whose gap is 3.17 eV with the supercell's settings. The 4f electrons of Sm are held in the core, so any band edge, level or trapping that they would bring is left out. Unless it is said below, a deep level stays put while those edges move, so its depth changes by that edge's shift.", "The level (+1/−1) takes more than one electron at once (negative U), and there the charge 0 lies 0.53 eV higher.", "At a charge of +1, it has 1 S at 1.35 Å. At a charge of −1, it has 1 Si at 1.64 Å and 1 Sm at 2.23 Å, and one S atom has moved 0.9 Å away from it.", "H₂ is taken as no richer than at 1000 K and 1 bar, and all else is at 0 K. Steam and hydrogen's other gaseous compounds are counted only as solids at 0 K, so in a crystal that hydrogen reduces easily the true formation energy is higher. With the Fermi level less than 0.29 eV above the valence-band top its energy is below zero, so it would form until it had pushed the Fermi level back."]}, "run_times": {"this_property": ["Our DFT code, r²SCAN single point, 2 runs (28 atoms): 24 s (12 k-points) and 89 s (60 k-points) on 4 vCPUs (Intel Xeon).", "Our DFT code, r²SCAN single point with band energies, 3 runs (28 atoms): from 26 s (12 k-points, bands at 13 k-points) to 70 s (36 k-points, bands at 4 k-points) on 4 vCPUs, summing to 2.3 min.", "Our DFT code, HSE06 single point with band energies (28 atoms, 8 k-points, bands at 2 k-points): 3.4 min on 32 vCPUs (Intel Xeon).", "Our DFT code, r²SCAN DFPT Γ-point phonons, permittivity and Born charges with their ground state (28 atoms, 12 k-points, 72-point k-mesh for the field's response in a reduced basis): 9.1 min on 16 vCPUs (AMD EPYC).", "pydefect, finite-size charge corrections, 11 runs: 2 to 3 s each on 4 vCPUs, summing to 28 s.", "Its runs, timed or not, include those on the perfect crystal, and any on an element, but not those behind its hull of competing phases."]}}